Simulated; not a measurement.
{"formula": "CaPd5Ga7", "space_group": "Imm2", "property": "Bader charges", "method": {"name": "r²SCAN, with Bader's analysis of the density", "program": "our DFT code", "known_error": "In our tests on over 100 crystals, our DFT code's and VASP's mean charges of an element differed by 0.01 e in the median, and by about 0.3 e at most, in perchlorates, where our DFT code's match a calculation with all the electrons."}, "notes": ["Sites are numbered by element in the order of the structure's list, and are given only where an element's atoms differ by 0.05 e or more.", "A Bader charge is not an oxidation state: in a salt it's usually smaller, and in an alloy it also counts how the atoms share the space.", "Our own script averages the atoms' charges, and gives any maximum of the density on a bond between two like atoms of a non-metal or metalloid to those atoms.", "Electrons between the atoms, as in an electride, count as an atom's unless the density has a maximum there."], "structure": {"cell": {"a": 5.488, "b": 9.121, "c": 8.54}, "sites": [["Ca", "2a", 0, 0, 0], ["Pd", "2b", 0, 0.5, 0.269], ["Pd", "8e", 0.2484, 0.2699, 0.7474], ["Ga", "2a", 0, 0, 0.364], ["Ga", "2a", 0, 0, 0.6539], ["Ga", "2b", 0, 0.5, 0.743], ["Ga", "4d", 0, 0.3052, 0.4879], ["Ga", "4d", 0, 0.3451, 0.016]], "relaxed_in": "r²SCAN", "starting_structure": "a calculated one from the Alexandria database"}, "values": {"mean_charges_e": {"Ca": 1.42, "Pd": -0.66, "Ga": 0.27}, "charges_of_unlike_sites_e": {"Ga1": 0.22, "Ga2": 0.13, "Ga3": 0.34, "Ga4": 0.3, "Ga5": 0.29}, "mean_basin_volumes_Å3": {"Ca": 13.4, "Pd": 18.5, "Ga": 15.4}}, "ground_state": {"method": "r²SCAN", "program": "our DFT code", "energy_above_hull_meV_per_atom": 76, "magnetic_order": "none"}, "run_times": {"this_property": ["Our DFT code, r²SCAN single point with Bader charges (13 atoms, 500 k-points): 26 s on 16 vCPUs (Intel Xeon)."]}}